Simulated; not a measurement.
{"material": "GaN with Gd on 8.33% of the cation sites, as a (0001) film at 0% biaxial strain", "wanted": "its permittivity, stiffness and piezoelectric constants", "series": ["GaN with 4 X on cation sites, in a cell of 48 formula units, as a film at 0% strain: the element X changes", "GaN with n Gd on cation sites, in a cell of 48 formula units, as a film at 0% strain: the number n changes", "GaN with 4 Gd on cation sites, in a cell of 48 formula units, as a film: the strain changes"], "method": "Plane-wave PAW DFT in our DFT code, at 0 K, in a neutral periodic cell of 48 formula units, Ga44Gd4N48, with a smooth cutoff centred at 570 eV (510 in HSE06). Structures were searched with the learned potential PET-MAD, and relaxed on the forces of r²SCAN+rVV10. The cations are in one fixed quasi-random arrangement. The film is a bulk cell with no surfaces, whose plane is held at this strain from the same composition's stress-free wurtzite phase (positive is tensile). Its height is free. The 4f shell of Gd is held in the core. Values in r²SCAN, PBEsol and LDA are each relaxed again in that functional, on its own lattice. Gaps are between the last filled and the first empty level on four k-points that include Γ, after a search for lower electronic states, and HSE06's are on the r²SCAN+rVV10 structures. Optical permittivities and Born charges are by perturbation theory, on k-points that our DFT code refines. The ions' harmonic response, the stiffness and the Berry phases are by finite differences on a shifted 2×2×2 k-mesh.", "definitions": "Permittivities are relative and at fixed strain, stiffnesses are at fixed field, and piezoelectric constants are the proper ones. All are those of one domain, with no part from moving walls, hopping defects or a change of phase. Axis 3 is c, from a cation to the anion that it bonds along c, and the tensors are averaged about it. d33f = e33/C33 and e31f = e31 − e33·C13/C33 are a clamped film's, kt² = e33²/(e33² + ε₀·ε33·C33), and the sound speed is the longitudinal one at open circuit. Stiffnesses are the slopes of the stress in the strained state, and C13 is that of σ3. The effective polar frequency is that at which one vibration with all the Born charges' strength would give the ions' part of the permittivity. The shifts are means along axis 3, for a field or a strain along it, and linearity is tested only there. Coordinations are Hoppe's effective ones.", "known_errors": ["Mean errors of r²SCAN+rVV10 against measurements at room temperature, with marks that were set beforehand: undoped wurtzites' stiffness, 5% on 15 values (mark 10%); undoped wurtzites' piezoelectric constants, 17% on 6 values (mark 20%); undoped wurtzites' static permittivity, 8% on 5 values (mark 15%); d33 in wurtzite alloys other than AlScN, 57% on 4 values (mark 30%), which misses; their gain in d33, 37% on 6 changes with doping (mark 50%); wurtzites' optical permittivity, 12% on 11 values (mark 10%) and 37% on 5 changes with doping (mark 50%), which misses.", "For GaN alone, the sizes were off by these amounts: static permittivity +0 to +1% (2 values); stiffness −2 to +5% (5 values); optical permittivity +1% (1 value).", "Most alloys' measured values are films' or resonators', and laboratories differ by up to about half, so that error may not all be the method's. Strained films, GaN's piezoelectric constants and hosts other than AlN, GaN and ZnO weren't checked against measurements.", "Against denser k-meshes, in three alloys, the semilocal permittivities, stiffnesses and e33 moved by 0.2% at most, and the shears' e by under 2%.", "In 8 polar cells VASP, along our DFT code's patterns of shifts, differed on average by 12.6% in the ions' part of ε33, 1.2% in e33 and 0.3% in C33.", "In 12 nitride alloys, the standard deviation between two or three quasi-random arrangements was 0 to 8% in e33, 1 to 12% in d33f and 0 to 5% in ε33."], "phases": {"wurtzite": {"static_permittivity_33": {"r²SCAN+rVV10": 11.61, "r²SCAN": 11.71, "PBEsol": 12.31, "LDA": 11.83}, "static_permittivity_11": {"r²SCAN+rVV10": 10.22, "r²SCAN": 10.29, "PBEsol": 10.8, "LDA": 10.41}, "optical_permittivity_33": {"r²SCAN+rVV10": 5.79, "r²SCAN": 5.78, "PBEsol": 6.32, "LDA": 6.12}, "optical_permittivity_11": {"r²SCAN+rVV10": 5.65, "r²SCAN": 5.64, "PBEsol": 6.15, "LDA": 5.97}, "e33_C_per_m2": {"r²SCAN+rVV10": 1.04, "r²SCAN": 0.98, "PBEsol": 1.02, "LDA": 1.09}, "e31_C_per_m2": {"r²SCAN+rVV10": -0.5, "r²SCAN": -0.46, "PBEsol": -0.48, "LDA": -0.52}, "e15_C_per_m2": {"r²SCAN+rVV10": -0.32, "r²SCAN": -0.29, "PBEsol": -0.3, "LDA": -0.33}, "d33f_pm_per_V": {"r²SCAN+rVV10": 3.11, "r²SCAN": 2.94, "PBEsol": 3.24, "LDA": 3.24}, "e31f_C_per_m2": {"r²SCAN+rVV10": -0.83, "r²SCAN": -0.77, "PBEsol": -0.82, "LDA": -0.89}, "thickness_coupling_kt2_percent": {"r²SCAN+rVV10": 3.1, "r²SCAN": 2.7, "PBEsol": 3.0, "LDA": 3.3}, "C33_GPa": {"r²SCAN+rVV10": 336, "r²SCAN": 332, "PBEsol": 316, "LDA": 338}, "C11_GPa": {"r²SCAN+rVV10": 319, "r²SCAN": 316, "PBEsol": 302, "LDA": 321}, "C12_GPa": {"r²SCAN+rVV10": 135, "r²SCAN": 131, "PBEsol": 127, "LDA": 137}, "C13_GPa": {"r²SCAN+rVV10": 109, "r²SCAN": 105, "PBEsol": 103, "LDA": 112}, "C44_GPa": {"r²SCAN+rVV10": 85, "r²SCAN": 86, "PBEsol": 80, "LDA": 84}, "sound_speed_along_c_km_per_s": {"r²SCAN+rVV10": 7.36, "r²SCAN": 7.33, "PBEsol": 7.15, "LDA": 7.3}, "gap_eV": {"r²SCAN+rVV10": 2.29, "r²SCAN": 2.29, "PBEsol": 1.83, "LDA": 2.04, "HSE06": 3.18}, "lattice_constants_A": {"r²SCAN+rVV10": [3.235, 5.22], "r²SCAN": [3.242, 5.231], "PBEsol": [3.239, 5.228], "LDA": [3.209, 5.181]}, "what_explains_them_in_r²SCAN+rVV10": {"c_over_a": 1.614, "mean_u": 0.3792, "least_and_most_buckling_of_a_column_A": [0.48, 0.69], "volume_per_cation_site_A3": 23.65, "density_g_per_cm3": 6.39, "by_element": {"Ga": {"coordination": 4.0, "bond_A": 1.953, "bader_charge_e": 1.65, "born_charge_11_33_e": [2.66, 2.78], "shift_against_N_pm_per_MV_per_cm": 0.25, "shift_against_N_pm_per_percent_of_strain": 0.77}, "Gd": {"coordination": 4.0, "bond_A": 2.229, "bader_charge_e": 1.9, "born_charge_11_33_e": [3.18, 3.47], "shift_against_N_pm_per_MV_per_cm": 0.45, "shift_against_N_pm_per_percent_of_strain": 3.19}, "N": {"coordination": 3.8, "bond_A": 1.961, "bader_charge_e": -1.67, "born_charge_11_33_e": [-2.71, -2.84]}}, "mean_stress_in_the_plane_GPa": 0.0, "effective_polar_frequency_11_33_per_cm": [532, 495], "ions'_part_of_the_permittivity_33": {"linear": 5.82, "between fields of ±1 MV/cm": 5.82}, "with_the_ions_clamped": {"e33_C_per_m2": -0.88, "C33_GPa": 423}, "ions'_part_of_e33_C_per_m2": {"linear": 1.93, "between strains of ±0.5%": 1.93}}}}, "changes": {"from": "GaN with Gd on 8.33% of the cation sites, stress-free", "the wurtzite phase's static permittivity along c": {"r²SCAN+rVV10": 0.0, "r²SCAN": 0.0, "PBEsol": 0.0, "LDA": 0.0, "methods_agree_on_the_sign": "too close to tell"}, "the wurtzite phase's e33, in C/m²": {"r²SCAN+rVV10": 0.0, "r²SCAN": 0.0, "PBEsol": 0.0, "LDA": 0.0, "methods_agree_on_the_sign": "too close to tell"}, "the wurtzite phase's d33 with its plane clamped, in pm/V": {"r²SCAN+rVV10": 0.0, "r²SCAN": 0.0, "PBEsol": 0.0, "LDA": 0.0, "methods_agree_on_the_sign": "too close to tell"}, "the wurtzite phase's thickness coupling kt², in %": {"r²SCAN+rVV10": 0.0, "r²SCAN": 0.0, "PBEsol": 0.0, "LDA": 0.0, "methods_agree_on_the_sign": "too close to tell"}, "the wurtzite phase's C33, in GPa": {"r²SCAN+rVV10": 0, "r²SCAN": 0, "PBEsol": 0, "LDA": 0, "methods_agree_on_the_sign": "too close to tell"}}, "r²SCAN+rVV10_structure_of_the_wurtzite_phase": {"cell_A": [[9.705, 0.0, 0.0], [0.0, 11.206, 0.0], [0.0, 0.0, 10.44]], "fractional_positions": {"Ga": "0.9989 0.0024 0.0002; 0.1648 0.2506 0.9986; 0.0017 0.1670 0.2508; 0.1572 0.4148 0.2463; 0.9936 0.9996 0.5006; 0.1595 0.2518 0.5005; 0.9996 0.1673 0.7495; 0.1627 0.4185 0.7541; 0.9979 0.5008 0.9999; 0.1640 0.7495 0.0002; 0.0028 0.6675 0.2505; 0.1591 0.9156 0.2455; 0.9927 0.4981 0.5014; 0.1578 0.7542 0.5006; 0.0007 0.6651 0.7497; 0.1618 0.9158 0.7568; 0.3319 0.0003 0.0027; 0.5004 0.2466 0.0057; 0.3291 0.1726 0.2468; 0.5072 0.4072 0.2493; 0.5073 0.2441 0.4950; 0.3303 0.1600 0.7541; 0.3307 0.5020 0.0107; 0.4954 0.7529 0.9942; 0.3283 0.6795 0.2479; 0.5017 0.9209 0.2445; 0.5064 0.7540 0.5071; 0.3271 0.6708 0.7525; 0.5010 0.9171 0.7555; 0.6688 0.0006 0.9994; 0.8340 0.2489 0.0000; 0.6705 0.1635 0.2497; 0.8368 0.4098 0.2510; 0.6754 0.9970 0.4994; 0.8337 0.2485 0.4997; 0.6690 0.1584 0.7486; 0.8394 0.4154 0.7516; 0.6692 0.4957 0.0021; 0.8393 0.7537 0.9967; 0.8393 0.9213 0.2497; 0.6785 0.4987 0.5045; 0.8357 0.7505 0.5058; 0.6723 0.6701 0.7524; 0.8365 0.9174 0.7508", "Gd": "0.3340 0.9995 0.4929; 0.5004 0.4104 0.7499; 0.3292 0.5040 0.4783; 0.6661 0.6698 0.2462", "N": "0.0006 0.0054 0.1863; 0.1637 0.2516 0.1846; 0.9981 0.1636 0.4396; 0.1381 0.4073 0.4296; 0.0004 0.0019 0.6895; 0.1674 0.2507 0.6907; 0.9998 0.1673 0.9370; 0.1660 0.4179 0.9436; 0.9959 0.5020 0.1868; 0.1626 0.7504 0.1860; 0.9976 0.6630 0.4400; 0.1414 0.9105 0.4297; 0.0002 0.4992 0.6896; 0.1623 0.7534 0.6895; 0.0006 0.6654 0.9366; 0.1643 0.9165 0.9445; 0.3295 0.0035 0.1956; 0.5016 0.2427 0.1910; 0.3304 0.1912 0.4303; 0.5261 0.4070 0.4393; 0.3293 0.9940 0.7078; 0.4992 0.2212 0.6792; 0.3326 0.1675 0.9424; 0.4961 0.4159 0.9630; 0.3332 0.5023 0.2054; 0.4796 0.7634 0.1761; 0.3333 0.6993 0.4333; 0.5265 0.9087 0.4289; 0.3148 0.5102 0.6923; 0.4996 0.7503 0.6960; 0.3302 0.6664 0.9407; 0.5009 0.9201 0.9416; 0.6705 0.9996 0.1860; 0.8362 0.2460 0.1882; 0.6725 0.1608 0.4369; 0.8345 0.4129 0.4384; 0.6695 0.9940 0.6885; 0.8321 0.2489 0.6886; 0.6668 0.1671 0.9378; 0.8346 0.4144 0.9386; 0.6714 0.4799 0.1852; 0.8553 0.7625 0.1810; 0.6691 0.6649 0.4600; 0.8353 0.9135 0.4383; 0.6877 0.5086 0.6897; 0.8380 0.7530 0.6933; 0.6677 0.6669 0.9455; 0.8344 0.9192 0.9373"}}, "run_times": ["one phase's search with PET-MAD, and its r²SCAN+rVV10 relaxations in our DFT code (96 atoms): 164 s on 4 vCPUs (AMD EPYC).", "one phase's search with PET-MAD, and its r²SCAN+rVV10 relaxations in our DFT code (96 atoms): 156 s on 8 vCPUs (AMD EPYC).", "one phase's r²SCAN+rVV10 relaxations in our DFT code as a clamped film, with starts and steps from PET-MAD (96 atoms): 158 s on 8 vCPUs (AMD EPYC).", "r²SCAN+rVV10 relaxations and responses to fields and strains, for 1 phase, in our DFT code (96 atoms): 3,556 s on 16 vCPUs (AMD EPYC).", "the phases relaxed again in r²SCAN, in our DFT code, with steps from PET-MAD (96 atoms): 95 s on 8 vCPUs (AMD EPYC 9755).", "r²SCAN relaxations and responses to fields and strains, for 1 phase, in our DFT code (96 atoms): 5,534 s on 16 vCPUs (Intel Xeon).", "the phases relaxed again in PBEsol, in our DFT code, with steps from PET-MAD (96 atoms): 106 s on 8 vCPUs (AMD EPYC 9755).", "PBEsol relaxations and responses to fields and strains, for 1 phase, in our DFT code (96 atoms): 3,125 s on 16 vCPUs (AMD EPYC).", "the phases relaxed again in LDA, in our DFT code, with steps from PET-MAD (96 atoms): 64 s on 8 vCPUs (AMD EPYC 9755).", "LDA relaxations and responses to fields and strains, for 1 phase, in our DFT code (96 atoms): 1,936 s on 16 vCPUs (AMD EPYC).", "HSE06 single points in our DFT code, with a search for lower electronic states (96 atoms): 705 s on 16 vCPUs (Intel Xeon)."]}